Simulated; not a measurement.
{"kind": "the pinning of a ferroelectric domain wall by a point defect", "material": "LiTaO₃", "phase": "the lithium niobate structure (R3c, on hexagonal axes), whose non-polar parent is R-3c", "condition": "on its own relaxed lattice", "wall": "180° wall on (11-20), the Y wall", "defect": "a vacancy of Li, with a charge of −1", "site": "at (0.25, 0.25, 0.25) of the non-polar parent's rhombohedral cell", "method": "Plane-wave PAW DFT at 0 K, with no applied field and no zero-point energy, in our DFT code, whose builds are named with the runs below. The main method is r²SCAN+rVV10, on whose forces the structures were relaxed. The periodic cell has 220 sites and two walls, and is 28 Å long. Its vectors are held at the clean cell's, midway through a step. The defect repeats every 8.9 Å along the wall, one to 81 Å², and every energy is for that area. A uniform background balances its charge, with no correction. Its images make a charged sheet, whose field can attract a wall that is more polarisable than a domain. One wall was put at 4 places, 2.6 Å apart. At each, the defect began on its own site, wherever the switching had carried that, and its diffusion wasn't searched. Deep in a domain the defect lies 9.0 Å or more from either wall. Each time DFT relaxed it, the learned potential PET-MAD then relaxed 11 shaken copies, and DFT tried the lowest other forms that it found, and those from the wall's other places, if any. Switching carries the defect along, and a wall that leaves it behind wasn't calculated. A wall's stated distance leaves out any slide or lean of under a fifth of a step. At its lowest place, the host's moves and any empty site count from a clean cell whose wall lies only about there, which can shift them by 0.1 Å or more. A climbing elastic band joins each place to the next. It began on the clean wall's path, and on another too where PET-MAD found a lower one from other orders of the moving rows. The values in r²SCAN, PBEsol, LDA and HSE06 are single points on the main method's structures, stretched to each one's own lattice, which tend to agree better than separate relaxations would. Our DFT code's energies are on a shifted 2×2×1 k-mesh, at a cutoff of 540 eV (510 in HSE06). Its search for lower electronic states was on for each of those points, which were closed shells, without spin.", "numerical_checks": "For 55 cases in AlN, GaN and ZnO, a cell of 1.5 or 2 times the area, with longer columns, changed 54 bindings by 0.012 eV on average (7% of their mean size, and 0.15 eV at most, though some under 0.04 eV rose by half or more), and one by 0.22 eV, or 46% (GaN's N vacancy with a charge of +3, which took another form in the wider cell). But the barrier through the defect, less the clean wall's, fell in 46 of the 47 that have one, on average by about 100% of its mean size, and in nine enough to change its sign. For three defects in PbTiO₃, at 2.25 times the area, those two changes were 27% and 87%. For six at HfO₂'s Pbca wall, at twice the area, they were 7% and 104%, and for a charged vacancy the second changed sign. At another of HfO₂'s (010) walls three bindings fell by 8 to 38%, most for a charged vacancy that had held the wall partway through a step. So barriers, and such bindings, hold only for the cell that is named. Other walls of fluorites, and the niobates, hadn't been compared so. In 16 cases VASP's bindings on the same structures differed by 4% on average. Three times as many shaken copies changed none of 15 defects in AlN, HfO₂ and PbTiO₃ by over 1 meV, but shakes can miss a lower form altogether. Only fluorites can have had such starts, and the method says if they did. ", "series": ["The 180° wall on (11-20), the Y wall, in LiTaO₃, on its own relaxed lattice, with a defect at (0.25, 0.25, 0.25) of the non-polar parent's rhombohedral cell, in a supercell of 220 sites, changing the defect"], "lab_check": "No measured barrier or binding energy was found, nor any directly measured wall energy, so those are unchecked. The main method met all three marks on walls' structure, which were set beforehand. Across LiNbO₃'s Y wall Nb's shift changes by 55.5 pm, against an imaged 55 (1% more), and goes from −90% to +90% in 4.8 Å, against 2.6 to 5.2 (arXiv:1807.06525). The Y wall is 11% lower than the X wall, and is the one that real domains favour (as quoted in arXiv:1611.02059).", "frame": "The wall lies in the xy plane, with the domain A above it and B below, and a step moves it upwards, so that B grows. From the non-polar parent, A's cations are shifted against its anions towards +x, and B's towards −x, and at a 90° wall both towards +z as well. A row is a line of atoms along x.", "meanings": "The binding energy is how far the lowest of the wall's places lies below the defect deep in the domain that it prefers. It's about zero or negative for a defect that repels the wall. The highest climb is the largest rise from any place to a later one as the wall passes, where steps beyond those calculated are taken to have the clean barrier.", "binding_energy_eV": {"r²SCAN+rVV10": 0.065, "r²SCAN": 0.063, "PBEsol": 0.058, "LDA": 0.055, "HSE06": 0.057}, "energy_deep_in_B_less_that_deep_in_A_eV": {"r²SCAN+rVV10": 0.0, "r²SCAN": -0.001, "PBEsol": -0.002, "LDA": 0.0, "HSE06": -0.002}, "clean_wall's_barrier_eV": {"r²SCAN+rVV10": 0.13, "r²SCAN": 0.116, "PBEsol": 0.105, "LDA": 0.126, "HSE06": 0.099}, "barrier_of_the_step_through_the_defect_upwards_and_downwards_eV": {"r²SCAN+rVV10": [0.11, 0.084], "r²SCAN": [0.102, 0.074], "PBEsol": [0.093, 0.068], "LDA": [0.108, 0.081], "HSE06": [0.091, 0.062]}, "highest_climb_to_pass_the_defect_upwards_and_downwards_eV": {"r²SCAN+rVV10": [0.195, 0.195], "r²SCAN": [0.179, 0.181], "PBEsol": [0.163, 0.164], "LDA": [0.181, 0.181], "HSE06": [0.156, 0.158]}, "agreement": "The methods agree on the sign of the defect's binding energy to the wall, and span 15% of the largest value. The methods agree on the sign of the barrier of the step through the defect, as the mean of its two directions, less the clean wall's, and span 33% of the largest value. The methods agree on the sign of the highest climb to pass the defect, in the harder direction, less the clean wall's barrier, and span 15% of the largest value.", "as_the_wall_passes": {"states": ["defect deep in A", "wall 3.9 Å below the defect", "top of band 1", "wall 1.3 Å below the defect", "top of band 2", "wall 1.3 Å above the defect", "top of band 3", "wall 3.8 Å above the defect", "defect deep in B"], "energies_eV": {"r²SCAN+rVV10": [0.0, -0.006, 0.11, -0.065, 0.044, -0.04, 0.12, -0.027, 0.0], "r²SCAN": [0.0, -0.005, 0.098, -0.064, 0.037, -0.037, 0.109, -0.028, -0.001], "PBEsol": [0.0, -0.006, 0.087, -0.059, 0.033, -0.034, 0.099, -0.026, -0.002], "LDA": [0.0, -0.006, 0.109, -0.055, 0.052, -0.029, 0.122, -0.025, 0.0], "HSE06": [0.0, -0.005, 0.083, -0.059, 0.032, -0.03, 0.096, -0.028, -0.002]}}, "in_r²SCAN+rVV10": {"clean_wall_energy_mJ_per_m2": 84, "single_domain": {"lattice_Å": {"a": 5.117, "c": 13.766}, "change_of_polarisation_as_the_wall_passes_by_Berry_phases_µC_per_cm2": 121.4}, "deep_in_A": {"a vacancy of Li": {"distances_of_the_nearest_counter_ions_from_the_empty_site_Å": [2.09, 2.11, 2.11, 2.35, 2.37, 2.37]}, "furthest_move_of_a_host_atom": "O, by 0.10 Å"}, "deep_in_B": {"a vacancy of Li": {"distances_of_the_nearest_counter_ions_from_the_empty_site_Å": [2.09, 2.11, 2.11, 2.36, 2.37, 2.37]}, "furthest_move_of_a_host_atom": "O, by 0.10 Å"}, "at_the_lowest_of_the_wall's_places": {"a vacancy of Li": {"distances_of_the_nearest_counter_ions_from_the_empty_site_Å": [2.06, 2.09, 2.1, 2.36, 2.39, 2.5]}, "furthest_move_of_a_host_atom": "O, by 0.10 Å"}}, "from_the_last_filled_level_to_the_first_empty_one_on_the_k-mesh_deep_in_A_deep_in_B_and_at_the_lowest_place_eV": {"r²SCAN+rVV10": [4.12, 4.12, 4.08], "HSE06": [5.15, 5.14, 5.11], "with_the_walls_and_no_defect": {"r²SCAN+rVV10": 4.18, "HSE06": 5.21}}, "structure_in_r²SCAN+rVV10": {"about": "The atoms within 3.9 Å of the defect at the lowest of the wall's places, in Å from it.", "atoms": ["O -0.612 -1.732 0.936", "O -0.421 -0.034 -2.045", "O -0.632 1.712 1.041", "O 1.746 0.174 1.576", "O 1.760 -1.454 -0.697", "O 1.833 1.349 -1.027", "Ta 2.925 0.012 -0.026", "Ta 0.668 -2.896 -0.030", "Ta 0.707 1.484 2.492", "Ta 0.566 1.500 -2.544", "Li 1.228 -1.421 -2.610", "O -0.514 -2.741 -1.632", "O -2.800 -1.306 -0.966", "O -0.612 0.077 3.199", "O -0.539 2.807 -1.645", "Ta -1.583 -1.425 2.525", "O -2.914 -0.179 1.638", "O -2.902 1.536 -0.657", "Ta -1.605 2.952 -0.021", "Ta -1.722 -1.439 -2.578", "Li -2.271 1.504 2.520", "Li -2.268 -2.972 0.017", "Li 2.331 -1.478 2.545", "Li 2.328 2.973 0.004"]}, "run_times": ["r²SCAN+rVV10 relaxation of the unit cell in our DFT code, with starts or steps proposed by the learned potential PET-MAD, and its Berry phases (10 atoms): 64 s on 8 vCPUs (AMD EPYC).", "r²SCAN+rVV10 relaxations and elastic bands of a clean wall in our DFT code, with starts or steps proposed by the learned potential PET-MAD (110 atoms): 1,452 s on 8 vCPUs (AMD EPYC).", "r²SCAN+rVV10 single points in our DFT code, with a search for lower electronic states, 3 runs (110 to 220 atoms): 702 to 3,598 s each on 16 vCPUs (AMD EPYC, Intel Xeon).", "r²SCAN+rVV10 relaxations and elastic bands of the clean wall in the defect's cell, in our DFT code, with starts or steps proposed by the learned potential PET-MAD (220 atoms): 5,614 s on 32 vCPUs (Intel Xeon).", "r²SCAN+rVV10 relaxations of the defect with the wall at one place, in our DFT code, with starts or steps proposed by the learned potential PET-MAD, 6 runs (219 atoms): 240 to 740 s each on 16 vCPUs (AMD EPYC, Intel Xeon).", "r²SCAN+rVV10 relaxations in our DFT code, where the defect's forms at the wall's places differed, from each other's: 18 s on 16 vCPUs (Intel Xeon).", "r²SCAN+rVV10 elastic bands of one step of the wall, in our DFT code, with starts or steps proposed by the learned potential PET-MAD, 3 runs (219 atoms): 1,887 to 4,727 s each on 16 vCPUs (Intel Xeon).", "r²SCAN relaxation of the unit cell in our DFT code, with starts or steps proposed by the learned potential PET-MAD, and its Berry phases (10 atoms): 80 s on 8 vCPUs (AMD EPYC).", "r²SCAN single points in our DFT code, with a search for lower electronic states, 2 runs (219 to 220 atoms): 2,292 to 2,885 s each on 16 vCPUs (AMD EPYC 9755, Intel Xeon).", "PBEsol relaxation of the unit cell in our DFT code, with starts or steps proposed by the learned potential PET-MAD, and its Berry phases (10 atoms): 60 s on 8 vCPUs (AMD EPYC).", "PBEsol single points in our DFT code, with a search for lower electronic states, 2 runs (219 to 220 atoms): 462 to 534 s each on 16 vCPUs (AMD EPYC, AMD EPYC 9755).", "LDA relaxation of the unit cell in our DFT code, with starts or steps proposed by the learned potential PET-MAD, and its Berry phases (10 atoms): 52 s on 8 vCPUs (AMD EPYC).", "LDA single points in our DFT code, with a search for lower electronic states, 2 runs (219 to 220 atoms): 271 to 356 s each on 16 vCPUs (AMD EPYC).", "HSE06 relaxation of the unit cell in our DFT code, with starts or steps proposed by the learned potential PET-MAD (10 atoms): 95 s on 8 vCPUs (AMD EPYC).", "HSE06 single points in our DFT code, with a search for lower electronic states (220 atoms): 123 s on one H100.", "HSE06 single points in our DFT code, with a search for lower electronic states (219 atoms): 7,455 s on 32 vCPUs (AMD EPYC)."]}